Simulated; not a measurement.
{"formula": "YAgSn", "space_group": "P4/nmm", "property": "relaxed structure and formation energy", "method": {"name": "r²SCAN", "program": "dft", "known_error": "On alloys and other crystals with few anions or none in our tests, it missed measured formation enthalpies by 0.05 eV per atom and volumes by 1.5% on average. Its competing phases and elements may have used any of our builds. Put on one zero, their energies agreed within 0.13 meV per atom in nine of ten, but about one magnetic run in fifty ended in another state."}, "notes": ["A learned potential took the relaxation's first steps, and DFT finished it. No distortion of lower symmetry was looked for, except any that an order of spins or orbitals brings, so the crystal may be unstable against one.", "The values with spin–orbit coupling rest on a further run, with no atom moved. All the others leave it out.", "The hull is built from a list of measured and predicted phases of these elements, in the same method. Most of those were relaxed by a learned potential and then loosely by DFT, which in a few left the potential's cell as it was.", "In our tests the cohesive energies of 22 transition metals missed by 0.4 eV per atom on average, and a compound carries its elements' errors in proportion.", "The states at the Fermi level are averaged over about 0.1 eV.", "The formation energy is relative to hcp Y (ferromagnetic in r²SCAN, unlike the real metal; the moments lower that metal by about 40 meV per Y atom), fcc Ag and grey Sn.", "r²SCAN puts grey tin, the reference for Sn, about 0.1 eV per atom too far below white tin, the metal (against the real difference in Mehl et al., arXiv:2010.07168). So a metal's formation energy can be about 0.1 eV too high for each Sn atom, as our fit to measured intermetallics also finds, with a wide scatter. That changes its energy above the hull only where elemental Sn is a competing phase."], "structure": {"origin_choice": 2, "cell": {"a": 4.463, "c": 7.266}, "sites": [["Y", "2c", 0.25, 0.25, 0.3119], ["Ag", "2a", 0.75, 0.25, 0], ["Sn", "2c", 0.25, 0.25, 0.7438]], "relaxed_in": "r²SCAN", "before_relaxation": {"source": "a calculated one from the Alexandria database", "space_group": "P4/nmm", "origin_choice": 2, "cell": {"a": 4.474, "c": 7.318}, "sites": [["Y", "2c", 0.25, 0.25, 0.3139], ["Ag", "2a", 0.75, 0.25, 0], ["Sn", "2c", 0.25, 0.25, 0.7423]]}}, "values": {"formation_energy_eV_per_atom": -0.628, "energy_above_hull_meV_per_atom": 39, "cohesive_energy_eV_per_atom": 4.04, "band_gap_eV": 0.0, "states_at_fermi_level_per_eV_per_atom": 0.22, "unenhanced_sommerfeld_coefficient_mJ_per_K2_per_mol_of_atoms": 0.52, "density_g_per_cm3": 7.24, "volume_Å3_per_atom": 24.12, "magnetic_order": "none", "formation_energy_with_spin_orbit_eV_per_atom": -0.629, "band_gap_with_spin_orbit_eV": 0.0, "states_at_fermi_level_with_spin_orbit_per_eV_per_atom": 0.22, "dimensions_of_bonding": 3, "is_polar": false, "nearest_neighbours_Å": {"Ag–Sn": 2.91, "Y–Sn": 3.14}, "neighbours": {"Y": "5 Sn (1 at 3.14 and 4 at 3.18 Å) and 4 Ag at 3.18 Å", "Ag": "4 Sn at 2.91 Å, 4 Ag at 3.16 Å and 4 Y at 3.18 Å", "Sn": "4 Ag at 2.91 Å and 5 Y (1 at 3.14 and 4 at 3.18 Å)"}, "lowest_mixture_of_other_formulas": [{"formula": "Y3Ag4Sn4", "space_group": "Immm", "share_of_atoms": 0.621, "formation_energy_eV_per_atom": -0.544, "structure_is_by_analogy": true}, {"formula": "Y5Sn4", "space_group": "Pnma", "share_of_atoms": 0.242, "formation_energy_eV_per_atom": -0.891, "structure_is_from": "the Materials Project"}, {"formula": "Y14Ag51", "space_group": "P-6", "share_of_atoms": 0.137, "formation_energy_eV_per_atom": -0.239, "structure_is_from": "the Materials Project"}], "energy_above_that_mixture_meV_per_atom": -42}, "notes_on_the_results": {"notes": ["The crystal lies 39 meV per atom above another structure of this formula, one from the Materials Project in space group P6_3mc. That structure has a formation energy of −0.666 eV per atom and 23.8 Å³ per atom, and is listed with 6 atoms in its primitive cell. On its own mesh of k-points, that structure's gap is zero in r²SCAN. The Materials Project or the COD lists a sample in that space group.", "No lower state came from starting with parallel spins.", "Its electrons could fill whole bands, but these overlap the next by at least 1.11 eV."]}, "run_times": {"relaxation_and_ground_state": ["The learned potential PET-MAD, first guess at the structure, which DFT may not use (6 atoms): 17 s on 4 vCPUs (Intel Xeon).", "r²SCAN single point, 5 runs (6 atoms): from 14 s (216 k-points, spin-polarised, light settings) to 33 s (64 k-points, spin-polarised) on 4 vCPUs (Intel Xeon), summing to 1.9 min.", "r²SCAN relaxation (6 atoms, 294 k-points, 5 steps): 23 s on 4 vCPUs (Intel Xeon).", "r²SCAN single point with band energies (6 atoms, 294 k-points, bands at 160 k-points): 25 s on 4 vCPUs (Intel Xeon).", "r²SCAN single point with density of states (6 atoms, 128 k-points, 1,024-point k-mesh for the density of states): 18 s on 4 vCPUs (Intel Xeon).", "r²SCAN+SOC single point with density of states (6 atoms, 128 k-points, 1,024-point k-mesh for the density of states): 10 s on 16 vCPUs (AMD EPYC).", "Together these used 16 vCPU-minutes."]}}